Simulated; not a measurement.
{"formula": "KYO2", "space_group": "P6_3/mmc", "property": "refractive index and optical absorption", "method": {"name": "r²SCAN by independent particles, moved to HSE06's gap, without excitons, local fields, phonons or spin–orbit coupling", "program": "dft", "known_error": "In our tests on 54 crystals with direct gaps over 1.2 eV, it missed the refractive index measured below the gap by 3% on average, while Abbe numbers were about a quarter too high, and absorption near the edge was often only half the measured."}, "notes": ["The remaining notes are on the crystal's structure and ground state.", "The gap in r²SCAN is typically 20 to 30% too narrow, by our tests."], "structure": {"cell": {"a": 3.451, "c": 12.423}, "sites": [["K", "2c", "1/3", "2/3", 0.25], ["Y", "2a", 0, 0, 0], ["O", "4f", "1/3", "2/3", 0.5931]], "relaxed_in": "r²SCAN", "starting_structure": "a calculated one from the Alexandria database"}, "values": {"refractive_index_at_long_wavelengths": 1.81, "electronic_permittivity": 3.26, "refractive_index_at_589_nm": 1.83, "refractive_index_at_589_nm_by_polarisation": {"across c": 1.86, "along c": 1.78}, "birefringence_at_long_wavelengths": 0.068, "birefringence_at_589_nm": 0.073, "abbe_number": 41, "onset_of_direct_absorption_at_1_per_μm_eV": 5.77, "onset_above_band_gap_eV": 0.03, "onset_of_direct_absorption_at_10_per_μm_eV": 5.91, "direct_absorption_at_589_nm_per_μm": 0, "efficiency_of_an_ideal_solar_cell_0.5_μm_thick_by_direct_absorption_percent": 0.0}, "ground_state": {"method": "r²SCAN", "program": "dft", "energy_above_hull_meV_per_atom": 0, "magnetic_order": "none"}, "notes_on_the_results": {"notes": ["Every transition is moved up by 0.90 eV, which makes the least direct gap 5.76 eV, as in HSE06. That is also its band gap, to within 0.02 eV.", "The transition across r²SCAN's least direct gap, at Γ, is allowed: its Kane energy 2|p|²/m is 3.66 eV, as a mean over polarisations (5.5 across c and 0.00 along c). That is summed over the 4 transitions within about 0.03 eV of the lowest. Another strong transition lies only 0.15 eV higher, and isn't counted.", "The polarisations' onsets lie close together: their spread, from where one reaches 1 per μm to where all do, is 0.01 eV.", "Up to 13 eV, the mean ε₂, smoothed by 0.1 eV, has 5 peaks, of which the lowest in energy and the most prominent are 3.0 at 6.7 eV, 5.2 at 9.8 eV, 4.4 at 10.8 eV and 4.5 at 11.4 eV.", "The onsets share the error of HSE06's gap. In our tests on crystals other than halides to which it gave 4 to 6 eV, HSE06 missed 14 measured band gaps by 0.4 eV on average, nearly always too narrow, and 28 edges of absorption by as much, either way."]}, "run_times": {"this_property": ["HSE06 single point with band energies (8 atoms, 72 k-points, bands at 1 k-point): 4 s on 16 vCPUs (Intel Xeon).", "r²SCAN single point with independent-particle optics (8 atoms, 192 k-points, 69 bands, k·p interpolation between the k-points): 18 s on 4 vCPUs (Intel Xeon).", "r²SCAN single point with independent-particle optics (8 atoms, 192 k-points, 1 k-point for the optics, 27 empty bands): 7 s on 4 vCPUs (Intel Xeon).", "Together these used 2.7 vCPU-minutes."]}}